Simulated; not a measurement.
{"formula": "TaC", "space_group": "Fm-3m", "property": "the elastic constants, and the bulk, shear and Young's moduli", "method": {"name": "small strains, starting from the crystal as relaxed in r²SCAN+D4", "program": "our DFT code", "run_in": "r²SCAN+D4", "as_run": ["Our DFT code strained the relaxed crystal, in r²SCAN+D4."], "in_general": "The cell is strained slightly along each independent direction, its atoms are relaxed, and the elastic constants are read from the stresses, in the ground state's own method and magnetic order. The moduli are Hill's means for a dense polycrystal at 0 K. They say how a perfect crystal gives at first, and nothing of when it yields or breaks. Our DFT code, VASP or ABINIT gives the forces and stresses, and our own scripts fit the constants to them. Outside our DFT code they also relax the atoms, and they correct VASP's stress for its cutoff."}, "notes": ["Our DFT code strained the relaxed crystal, in r²SCAN+D4."], "structure": {"cell": {"a": 4.456}, "sites": [["Ta", "4a", 0, 0, 0], ["C", "4b", 0.5, 0.5, 0.5]], "relaxed_in": "r²SCAN+D4", "starting_structure": "a measured one from the Crystallography Open Database"}, "values": {"bulk_modulus_in_GPa": 344, "shear_modulus_in_GPa": 235, "Young's_modulus_in_GPa": 574}, "notes_on_the_results": {"notes": ["Elastic constants in GPa (atoms relaxed under strains of about 2%): C₁₁ = 764, C₁₂ = 134, C₄₄ = 193.", "A polycrystal, by Hill's mean: bulk modulus 344 GPa, shear modulus 235 GPa, Young's modulus 574 GPa, Poisson's ratio 0.22.", "A scan of these strained cells with the program dftd4 found no sharp step in D4."]}, "run_times": {"this_calculation": ["Our DFT code, r²SCAN+D4 relaxation in a fixed cell for the elastic constants, 2 runs (2 atoms, 26×26×26 k-mesh, 1 step): 5 to 8 s each on 16 vCPUs (AMD EPYC).", "Our DFT code, r²SCAN+D4 relaxation in a fixed cell for the elastic constants (2 atoms, 26×26×26 k-mesh, 1 step): 4 s on 4 vCPUs (AMD EPYC).", "dftd4, D4 dispersion coefficients under strain (2 atoms): 1 s on 4 vCPUs (AMD EPYC).", "Together these used 3.8 vCPU-minutes."]}}